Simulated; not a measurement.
{"formula": "Li3PmTm2Te6", "space_group": "C2/m", "property": "relaxed structure and formation energy", "method": {"name": "r²SCAN+rVV10", "program": "our DFT code"}, "notes": ["A learned potential took the relaxation's first steps, and DFT finished it. No distortion of lower symmetry was looked for, except any that an order of spins or orbitals brings, so the crystal may be unstable against one.", "The values with spin–orbit coupling rest on a further run, with no atom moved. All the others leave it out. In our tests on six compounds, our DFT code and VASP differed by 0.01 eV per atom on average in the coupling's effect on the formation energy.", "The hull is built from a list of measured and predicted phases of these elements, in the same method. Most of those were relaxed by a learned potential and then loosely by DFT, which in a few left the potential's cell as it was.", "The density takes Pm's mass number as 145.", "A label such as Li1 counts that element's sites, in the structure's order.", "The formation energy is relative to bcc Li, double hcp Pm, hcp Tm (taken without spin, though weak 5d moments would lower that metal by about 25 meV per atom in r²SCAN with 4f frozen) and trigonal Te.", "Our list of phases has no other structure of this formula, so none was compared.", "Pm and Tm are calculated as trivalent, with their 4f electrons held in the core, so those moments and levels are left out. Their PAW files are pslibrary's, regenerated with an added f projector that was set by agreement with VASP.", "Holding 4f in the core leaves false steps in formation energy from one lanthanide to the next. The energy above the hull mostly cancels these steps. A frozen 4f shell overstates the lanthanides' contraction. In our r²SCAN tests against measured cells, insulators' volumes were typically 2% too large with Pr or Nd and 1 to 2% too small with Dy to Tm, against 0.5% too large with Y, La or Lu. Tm's empty 4f level may really lie below the conduction band, and narrow the gap.", "Promethium has no stable isotope, so this crystal is radioactive.", "The gap in r²SCAN+rVV10 is typically 20 to 30% too narrow, by our tests.", "With spin–orbit coupling a gap in r²SCAN+rVV10 is usually too narrow, so it needn't be nearer the real one than the gap without.", "Its values with spin–orbit coupling are our DFT code's without it, plus the changes that VASP finds in r²SCAN, since our DFT code can't add it with our PAW files that hold 4f electrons in the core."], "values": {"formation_energy_eV_per_atom": -1.51, "energy_above_hull_meV_per_atom": 3, "band_gap_eV": 1.22, "gap_is_direct": false, "least_direct_gap_eV": 1.87, "density_g_per_cm3": 6.2, "volume_Å3_per_atom": 28.31, "magnetic_order_without_4f_moments": "none", "formation_energy_with_spin_orbit_eV_per_atom": -1.496, "band_gap_with_spin_orbit_eV": 0.94, "least_direct_gap_with_spin_orbit_eV": 1.75, "dimensions_of_bonding": 3, "is_polar": false, "nearest_neighbours_Å": {"Li–Te": 2.97, "Tm–Te": 3.04, "Pm–Te": 3.12}, "neighbours": {"Li1": "6 Te (2 at 2.97 and 4 at 3.06 Å) [LiTe₆ octahedron]", "Li2": "6 Te (2 at 2.99, 2 at 3.04 and 2 at 3.06 Å) [LiTe₆ octahedron]", "Pm": "6 Te (4 at 3.12 and 2 at 3.13 Å) [PmTe₆ octahedron]", "Tm": "6 Te at 3.04 Å [TmTe₆ octahedron]", "Te1": "3 Li (1 at 2.97 and 2 at 3.04 Å), 2 Tm at 3.04 Å and 1 Pm at 3.13 Å", "Te2": "3 Li (1 at 2.99 and 2 at 3.06 Å), 2 Tm at 3.04 Å and 1 Pm at 3.12 Å"}, "lowest_mixture_of_other_formulas": [{"formula": "LiTmTe2", "space_group": "P-3m1", "share_of_atoms": 0.667, "formation_energy_eV_per_atom": -1.508, "structure_is_from": "Alexandria"}, {"formula": "Pm2Te3", "space_group": "Pnma", "share_of_atoms": 0.208, "formation_energy_eV_per_atom": -1.732, "structure_is_by_analogy": true}, {"formula": "Li2Te", "space_group": "Fm-3m", "share_of_atoms": 0.125, "formation_energy_eV_per_atom": -1.178, "structure_is_from": "the Materials Project"}], "energy_above_that_mixture_meV_per_atom": 3}, "structure": {"cell": {"a": 7.479, "b": 12.956, "c": 7.44, "beta": 109.55}, "sites": [["Li", "2a", 0, 0, 0], ["Li", "4g", 0, 0.335, 0], ["Pm", "2d", 0, 0.5, 0.5], ["Tm", "4h", 0, 0.1669, 0.5], ["Te", "4i", 0.2421, 0, 0.7552], ["Te", "8j", 0.2439, 0.1713, 0.2457]], "relaxed_in": "r²SCAN+rVV10", "before_relaxation": {"source": "a calculated one from the Alexandria database", "space_group": "C2/m", "cell": {"a": 7.529, "b": 13.042, "c": 7.492, "beta": 109.6}, "sites": [["Li", "2a", 0, 0, 0], ["Li", "4g", 0, 0.335, 0], ["Pm", "2d", 0, 0.5, 0.5], ["Tm", "4h", 0, 0.1669, 0.5], ["Te", "4i", 0.243, 0, 0.7557], ["Te", "8j", 0.2438, 0.1711, 0.2451]]}}, "notes_on_the_results": {"notes": ["Through its 6 Te, each Li shares edges with 6 Li, 2 Pm and 4 Tm, and corners with 2 Pm and 4 Tm. Through its 6 Te, Pm shares edges with 6 Li and 6 Tm, and corners with 6 Li. Through its 6 Te, Tm shares edges with 6 Li, 3 Pm and 3 Tm, and corners with 6 Li.", "No moments survive from a start with parallel spins.", "The band gap is indirect, from Γ to the zone-boundary point k = (0.5, 0.5, −0.5). The least direct gap lies at a point near k = (0, 0.74, 0). Here k is in the reciprocal axes of the conventional cell.", "In VASP's r²SCAN, the gap with spin–orbit coupling is 0.96 eV, against 1.25 eV without it. Its band edges weren't searched for again with spin–orbit coupling, so its gap with that may be too wide."], "on_the_method": {"known_error": "On compounds with a large volume per atom in our tests, it missed measured formation enthalpies by 0.06 eV per atom and volumes by 1.7% on average. Its competing phases and elements may have used any of our builds. Put on one zero, their energies agreed within 0.13 meV per atom in nine of ten, but about one magnetic run in fifty ended in another state."}}, "run_times": {"relaxation_and_ground_state": ["The learned potential PET-OMat, first guess at the structure, which DFT may not use (12 atoms): 6 s on 4 vCPUs (AMD EPYC).", "Our DFT code, r²SCAN+rVV10 single point (12 atoms, 3×3×3 k-mesh, spin-polarised): 22 s on 4 vCPUs (Intel Xeon).", "Our DFT code, r²SCAN+rVV10 single point (12 atoms, 5×5×5 k-mesh): 16 s on 16 vCPUs (Intel Xeon).", "Our DFT code, r²SCAN+rVV10 relaxation (12 atoms, 3×3×3 k-mesh, 5 steps): 12 s on 16 vCPUs (Intel Xeon).", "Our DFT code, r²SCAN+rVV10 single point with band energies, 2 runs (12 atoms, 3×3×3 k-mesh): 10 s (bands at 28 k-points) and 38 s (bands at 77 k-points) on 16 vCPUs (Intel Xeon).", "Our DFT code, r²SCAN+rVV10 single point with band energies (12 atoms, 3×3×3 k-mesh, bands at 10 k-points): 17 s on 4 vCPUs (Intel Xeon)."]}}